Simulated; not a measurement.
{"formula": "C3H12Li2N6O7S", "space_group": "C2/c", "property": "band gap under pressure", "method": {"name": "r²SCAN+rVV10, from cells of slightly less and more volume with the shape and atoms relaxed, at 0 K", "program": "dft", "known_error": "In our tests of r²SCAN on nine mostly stiff crystals without moments, the gap's dE/d ln V was on average 1.0 eV from the measured one and its dE/dP 7 meV per GPa, though a soft crystal's error per GPa can be many times that."}, "notes": ["Its molecules, chains or layers are only weakly bound to one another, so the modulus, and any slope per GPa, is rough.", "The remaining notes are on the crystal's structure and ground state.", "The gap in r²SCAN+rVV10 is typically 20 to 30% too narrow, by our tests."], "values": {"gap_slope_with_pressure_meV_per_GPa": 134, "gap_slope_with_log_volume_eV": -3.36, "least_direct_gap_slope_with_log_volume_eV": -3.43, "hydrostatic_bulk_modulus_GPa": 25.1}, "structure": {"cell": {"a": 17.01, "b": 9.178, "c": 7.678, "beta": 112.79}, "sites": [["Li", "8f", 0.0707, 0.1923, 0.1695], ["C", "4e", 0, 0.4586, 0.25], ["C", "8f", 0.2455, 0.3312, 0.2362], ["O", "4e", 0, 0.3219, 0.25], ["O", "8f", 0.0042, 0.1755, 0.9093], ["O", "8f", 0.0771, 0.0121, 0.3059], ["O", "8f", 0.176, 0.2907, 0.243], ["N", "8f", 0.0639, 0.4646, 0.7306], ["N", "8f", 0.1796, 0.209, 0.6285], ["N", "8f", 0.247, 0.4159, 0.0949], ["H", "8f", 0.0522, 0.3593, 0.6865], ["H", "8f", 0.1043, 0.4753, 0.1912], ["H", "8f", 0.1248, 0.1588, 0.617], ["H", "8f", 0.1816, 0.2478, 0.5066], ["H", "8f", 0.1915, 0.433, 0.9839], ["H", "8f", 0.1967, 0.0496, 0.9073], ["S", "4e", 0, 0.9194, 0.25]], "relaxed_in": "r²SCAN+rVV10", "starting_structure": "a calculated one from the Materials Project"}, "ground_state": {"method": "r²SCAN+rVV10", "program": "dft", "energy_above_hull_meV_per_atom": 2, "band_gap_eV": 5.95, "magnetic_order": "none"}, "notes_on_the_results": {"notes": ["With 2% less and more volume (steps of 0.02 in ln V), and the shape and atoms relaxed, the pressure changes by +0.53 and −0.47 GPa, which is a bulk modulus of 25.1 GPa. Each 1% of volume changes a by 0.12%, b by 0.20% and c by 0.69%, and the angles too.", "The r²SCAN+rVV10 gap changes by +68 meV when squeezed and by −67 meV when stretched, so dE/d ln V is −3.36 eV and dE/dP is 133.9 meV per GPa.", "The least direct gap changes by +71 meV when squeezed and by −66 meV when stretched, so its dE/d ln V is −3.43 eV and its dE/dP is 136.5 meV per GPa."]}, "run_times": {"this_property": ["r²SCAN+rVV10 relaxation in a fixed cell, 7 runs (62 atoms, 75 k-points): from 18 s (1 step) to 47 s (7 steps) on 16 vCPUs (AMD EPYC), summing to 4.0 min.", "r²SCAN+rVV10 single point with band energies, 3 runs (62 atoms, 24 k-points): from 14 s to 17 s (both of those: bands at 26 k-points) on 16 vCPUs (AMD EPYC), summing to 48 s.", "Together these used 77 vCPU-minutes."]}}